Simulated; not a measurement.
{"formula": "Ba2H3Br", "space_group": "P-3m1", "property": "large polarons", "method": {"name": "r²SCAN, by Fröhlich's model and Feynman's solution of it, from the band masses, the Born charges and the vibrations at Γ", "program": "dft", "known_error": "In our tests on six simple semiconductors and halides, the electrons' coupling lay within 20% of the value that follows from measurements in five (listed by Devreese, arXiv:cond-mat/0004497) and was half of it in CuCl (whose measured phonon we took from memory), and holes, edges of d or f bands and compounds of Pb, Bi or Po weren't tested."}, "notes": ["Spin–orbit coupling is left out. Where an edge is made of the levels of Br, other than s levels, it can change that carrier's mass severalfold, and the other values change with the mass.", "Masses are in electron masses, at the polar phonons' energy from each band edge, and α is the Fröhlich coupling. The model leaves out short-range forces, which can trap a carrier whatever its α.", "The remaining notes are on the crystal's structure and ground state.", "The gap in r²SCAN is typically 20 to 30% too narrow, by our tests."], "structure": {"cell": {"a": 4.457, "c": 7.623}, "sites": [["Ba", "2d", "1/3", "2/3", 0.1967], ["H", "1a", 0, 0, 0], ["H", "2d", "1/3", "2/3", 0.8481], ["Br", "1b", 0, 0, 0.5]], "relaxed_in": "r²SCAN", "starting_structure": "a measured one from the Crystallography Open Database"}, "values": {"electron_frohlich_coupling": 1.82, "electron_polaron_binding_meV": 130, "electron_polaron_mass_m_e": 0.8, "hole_frohlich_coupling": 1.94, "hole_polaron_binding_meV": 131, "hole_polaron_mass_m_e": 0.84, "mean_longitudinal_polar_phonon_meV": 69}, "ground_state": {"method": "r²SCAN", "program": "dft", "energy_above_hull_meV_per_atom": 0, "magnetic_order": "none"}, "notes_on_the_results": {"notes": ["ε∞ is 3.93 and ε₀ is 10.6, and 1/ε∞ − 1/ε₀, as a mean over directions, is 0.159. The longitudinal polar modes that screen most lie between 14 and 123 meV. One mean stands for them only roughly.", "Electrons, at L: the conductivity mass is 0.55, and α uses ⟨√m⟩² = 0.58. Summed over the polar modes, α is 1.82, and with a mean phonon of 70 meV the length √(ħ/2mω) is 9.7 Å. The polaron is bound by 130 meV, and its mass is 0.80. With the band's anisotropy, the coupling adds to the polaron's mass, to first order, as α = 2.01 would in a round band. By direction and band, the masses run from about 0.37 to 1.4 or more, so one mass stands for them only roughly.", "Holes, at A: the conductivity mass is 0.49, and α uses ⟨√m⟩² = 0.63. Summed over the polar modes, α is 1.94, and with a mean phonon of 66 meV the length √(ħ/2mω) is 9.6 Å. The polaron is bound by 131 meV, and its mass is 0.84. With the band's anisotropy, the coupling adds to the polaron's mass, to first order, as α = 2.66 would in a round band. By direction and band, the masses run from about 0.30 to 18 or more, so one mass stands for them only roughly. The band is no ellipsoid, and by a rough estimate its warping could change the polaron's mass by a tenth to a fifth. At 0.41 Å⁻¹ from this edge the band is still within 0.04 eV of it, so these carriers' values are rough.", "Each band within 0.12 eV of an edge is calculated out to 0.4 Å⁻¹ from it, and interpolated smoothly between the calculated directions. The conductivity mass is from the carriers' mean squared speed in those bands, by Boltzmann's weights. Their kT is set to two fifths of the phonons' energy, so that a parabolic band's current would be carried at that energy.", "For the coupling and the range of masses, a band is taken as a parabola in each direction, which understates α and the polaron's mass where it flattens further out. Where it doesn't reach the phonons' energy, the parabola is fitted where it comes nearest to that, and is rough. In the coupling, a split-off band counts by its Boltzmann factor at 300 K, or is left out if it's over 0.04 eV away and flat in some direction. A polaron's mass is the conductivity mass times the factor that Feynman's whole solution gives for the ellipsoid that best fits its band."]}, "run_times": {"this_property": ["r²SCAN DFPT Γ-point phonons, permittivity and Born charges with their ground state (6 atoms, 75 k-points, further k-points of its own for the field's response): 39 s on 4 vCPUs (Intel Xeon).", "r²SCAN single point with band energies, 4 runs (6 atoms, 75 k-points): from 4 s (bands at 6 k-points) to 11 s (bands at 98 k-points) on 4 vCPUs (Intel Xeon), summing to 29 s.", "r²SCAN single point with band energies (6 atoms, 75 k-points, bands at 169 k-points): 2.0 min on 4 vCPUs (Intel Xeon).", "Together these used 13 vCPU-minutes."]}}